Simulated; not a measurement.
{"formula": "Tl6SeI4", "space_group": "P4/mnc", "property": "electronic permittivity and Born charges", "method": {"name": "HSE06 perturbation theory, with the ions held, on the structure from r²SCAN+rVV10", "program": "dft", "known_error": "In our tests of HSE06 on 19 crystals without moments, the electronic permittivity was typically 2% from the measured one, and at worst 35% too low."}, "notes": ["Those differ slightly, which adds to the error of any difference between the runs, and can by itself fail a check.", "The indices and the reflectance, at normal incidence, hold well below the gap and above the vibrations, and the polarisability is by Clausius and Mossotti's relation. A single permittivity is a mean over directions, and the single index and the reflectance follow from the mean electronic permittivity. The principal indices are listed lowest first, and the birefringence is their spread.", "Tensors have x along a and y in the plane of a and b, and a Born tensor is that of the atom at its site's listed position, with a row for each direction of the field. An element's sites are numbered in the structure's order.", "The structure's stability wasn't tested in HSE06.", "The values leave out spin–orbit coupling.", "The remaining notes are on the crystal's structure and ground state.", "Without spin–orbit coupling, the gap in r²SCAN+rVV10 of a halide of Tl or Pb is typically about 10% too narrow.", "With spin–orbit coupling a gap in r²SCAN+rVV10 is usually too narrow, so it needn't be nearer the real one than the gap without."], "caution": "Some of these results are doubtful; see the notes after them.", "values": {"electronic_permittivity": 6.86, "refractive_index": 2.62, "principal_refractive_indices": [2.583, 2.583, 2.689], "birefringence": 0.105, "reflectance_below_the_gap": 0.2, "electronic_polarisability_Å3_per_formula_unit": 63.7, "electronic_permittivity_tensor": [[6.67, 0, 0], [0, 6.67, 0], [0, 0, 7.23]], "born_charges_e": [{"site": "Tl1", "mean": 2.0, "tensor": [[1.94, -0.08, 0], [0.08, 1.94, 0], [0, 0, 2.12]]}, {"site": "Tl2", "mean": 2.02, "tensor": [[1.8, 0.01, 0], [0.06, 2.2, 0], [0, 0, 2.06]]}, {"site": "Se", "mean": -3.62, "tensor": [[-3.3, 0.18, 0], [-0.18, -3.3, 0], [0, 0, -4.27]]}, {"site": "I", "mean": -2.11, "tensor": [[-2.15, 0.33, -0.32], [0.33, -2.15, 0.32], [-0.37, 0.37, -2.05]]}]}, "structure": {"cell": {"a": 9.126, "c": 9.696}, "sites": [["Tl", "4e", 0, 0, 0.3064], ["Tl", "8h", 0.1106, 0.3181, 0], ["Se", "2a", 0, 0, 0], ["I", "8g", 0.1632, 0.6632, 0.25]], "relaxed_in": "r²SCAN+rVV10", "starting_structure": "a measured one from the Crystallography Open Database"}, "ground_state": {"method": "r²SCAN+rVV10", "program": "dft", "energy_above_hull_meV_per_atom": 0, "magnetic_order": "none"}, "notes_on_the_results": {"notes": ["The field's k-mesh was a little too coarse. So HSE06's response is corrected by two thirds of the change that r²SCAN shows from that mesh to a converged one, since HSE06's electronic permittivity changed by about that share in our tests. Uncorrected, the mean electronic permittivity is 6.80.", "The remaining notes are on the crystal's structure and ground state.", "The ground state's band edges weren't searched for again with spin–orbit coupling, so its gap with that may be too wide."]}, "run_times": {"this_property": ["HSE06 single point (22 atoms, 8 k-points): 38 s on 16 vCPUs (AMD EPYC).", "HSE06 DFPT permittivity and Born charges with their ground state, 2 runs (22 atoms): 20 min (8 k-points) and 4.2 h (3×3×3 k-mesh) on 32 vCPUs (AMD EPYC).", "r²SCAN DFPT permittivity and Born charges with their ground state, 2 runs (22 atoms): 2.4 min (8 k-points) and 5.7 min (3×3×3 k-mesh) on 16 vCPUs (AMD EPYC).", "r²SCAN DFPT permittivity and Born charges with their ground state (22 atoms, 3×3×3 k-mesh, 5×5×5 k-mesh for the density and further k-points of its own for the field's response): 4.3 min on 16 vCPUs (AMD EPYC).", "Together these used 149 vCPU-hours."]}}